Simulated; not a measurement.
{"formula": "Zr3Ti2", "space_group": "C2/c", "property": "orbital make-up of the electronic states", "method": {"name": "r²SCAN, with Löwdin's projections of the states", "program": "our DFT code", "known_error": "In our tests on 61 crystals, our DFT code and VASP agreed within 0.05 eV on a centre and 1 point on a share nine times in ten, but another choice of orbitals often changes a share by 10 to 60% of itself, and typically moves a centre by 0.1 eV, or by 0.3 for an early metal's d and 0.7 for a metal's p."}, "notes": ["Our DFT code projects the states on free atoms' orbitals, made orthogonal by Löwdin's method, and our own script averages over energy, so counts and shares are approximate.", "A shell's centre is the mean energy of the middle 80% of its filled states, over all its element's atoms, and its marks are the means around their 10% and 90% points. Its count includes its share of the bonds, so a formally empty shell has one too.", "Energies are from the Fermi level, and states are counted down to −17 eV. A shell may have gaps between its marks, so its centre is a mean and needn't be a level. Weight in a distant band can pull a mark far out, and the centre too.", "Densities of states are of both spins, and are converged to about 5%, except beside narrow peaks and in dips. Those at the Fermi level are averaged over about 0.1 eV, so beside a steep edge they take in its tail.", "The rest of the states lies in shells that aren't named, such as most elements' outer s, or in no orbital, as between the atoms. Most metals' empty p shells aren't projected on, so their neighbours' counts and shares take in part of that weight."], "values": {"filled_shells": {"Zr 4d": {"electrons_per_atom": 3.2, "centre_eV": -1.55, "lower_mark_eV": -2.8, "upper_mark_eV": -0.4}, "Ti 3d": {"electrons_per_atom": 2.8, "centre_eV": -1.23, "lower_mark_eV": -2.5, "upper_mark_eV": -0.3}}, "states_at_the_fermi_level_per_eV_per_atom": 0.85, "mean_states_per_eV_per_atom_in_ranges_from_the_fermi_level": {"−1.5 to 0 eV": 1.21, "−0.3 to 0 eV": 0.88, "0 to 0.3 eV": 1.05, "0 to 1.5 eV": 1.68}, "shares_at_the_fermi_level_percent": {"Ti 3d": 48, "Zr 4d": 42, "the rest": 10}, "states_at_the_fermi_level_per_eV_per_atom_of_its_element": {"Zr 4d": 0.59, "Ti 3d": 1.02}}, "structure": {"cell": {"a": 10.365, "b": 5.416, "c": 7.952, "beta": 109.59}, "sites": [["Zr", "4e", 0, 0.2029, 0.25], ["Zr", "8f", 0.1861, 0.1655, 0.6452], ["Ti", "8f", 0.1076, 0.343, 0.9586]], "relaxed_in": "r²SCAN", "starting_structure": "a calculated one from the Alexandria database"}, "ground_state": {"method": "r²SCAN", "program": "our DFT code", "energy_above_hull_meV_per_atom": 56, "magnetic_order": "none"}, "notes_on_the_results": {"notes": ["Within 1.5 eV of the Fermi level the density of states, per eV and atom and averaged over about 0.1 eV, is highest (2.10) at +1.10 eV. Within 1.5 eV of the Fermi level it is lowest (0.82) at −0.05 eV."]}, "run_times": {"this_property": ["Our DFT code, r²SCAN single point with density of states (10 atoms, 320 k-points, 1,764-point k-mesh for the density of states): 44 s on 16 vCPUs (AMD EPYC)."]}}